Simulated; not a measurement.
{"formula": "Cr2Mn3Ga", "space_group": "P4/mmm", "property": "relaxed structure and formation energy", "method": {"name": "r²SCAN", "program": "dft", "known_error": "On magnetic metals in our tests, it missed measured formation enthalpies by 0.08 eV per atom and volumes by 2% on average. Its competing phases and elements may have used any of our builds. Put on one zero, their energies agreed within 0.13 meV per atom in nine of ten, but about one magnetic run in fifty ended in another state."}, "notes": ["A learned potential took the relaxation's first steps, and DFT finished it. No distortion of lower symmetry was looked for, except any that an order of spins or orbitals brings, so the crystal may be unstable against one.", "The hull is built from a list of measured and predicted phases of these elements, in the same method. Most of those were relaxed by a learned potential and then loosely by DFT, which in a few left the potential's cell as it was.", "In our tests the cohesive energies of 22 transition metals missed by 0.4 eV per atom on average, and a compound carries its elements' errors in proportion.", "The states at the Fermi level are averaged over about 0.1 eV.", "A label such as Mn1 counts that element's sites, in the structure's order.", "Our list of phases has no other structure of this formula, so none was compared.", "r²SCAN puts the magnetic metals Cr, Fe and Co too low in energy beside many of their compounds, so one that has been made can seem unstable, most of all where that element is among its competing phases. In our tests, the formation energies of CoSb, Co₂P, Zr₂Co, HfCo₂, FeGe, FeSi and Cr₃Si lay about 0.1 to 0.2 eV per atom above measured ones, but those of Pt's alloys with Cr or Fe (CrPt₃, FePt, FePt₃ and Fe₃Pt) lay about as far below.", "r²SCAN can give a metal moments that are too large, or that the real one lacks, and can choose the wrong order.", "r²SCAN's large moments on Cr or Mn made several metals' volumes over 5% too large in our tests."], "caution": "Some of these results are doubtful; see the notes after them.", "values": {"formation_energy_eV_per_atom": -0.058, "energy_above_hull_meV_per_atom": 57, "cohesive_energy_eV_per_atom": 3.31, "band_gap_eV": 0.0, "states_at_fermi_level_per_eV_per_atom": 0.63, "unenhanced_sommerfeld_coefficient_mJ_per_K2_per_mol_of_atoms": 1.49, "density_g_per_cm3": 6.52, "volume_Å3_per_atom": 14.36, "magnetic_order": "ferrimagnetic", "kind_of_order_is_decided_in_this_method": true, "net_moment_μB_per_formula_unit": 4.9, "dimensions_of_bonding": 3, "is_polar": false, "nearest_neighbours_Å": {"Cr–Mn": 2.62, "Mn–Ga": 2.67}, "neighbours": {"Cr": "8 Mn (4 at 2.62 and 4 at 2.66 Å), 1 Ga at 2.98 Å and 5 Cr (1 at 3.03 and 4 at 3.10 Å)", "Mn1": "8 Cr at 2.66 Å and 6 Mn (2 at 2.96 and 4 at 3.10 Å)", "Mn2": "4 Cr at 2.62 Å, 4 Ga at 2.67 Å and 6 Mn (1 at 2.96, 1 at 3.06 and 4 at 3.10 Å)", "Ga": "8 Mn at 2.67 Å, 2 Cr at 2.98 Å and 4 Ga at 3.10 Å"}, "lowest_mixture_of_other_formulas": [{"formula": "Mn3Ga", "space_group": "I4/mmm", "share_of_atoms": 0.667, "formation_energy_eV_per_atom": -0.172, "structure_is_from": "the Materials Project"}, {"formula": "Cr", "share_of_atoms": 0.333}], "energy_above_that_mixture_meV_per_atom": 57}, "structure": {"cell": {"a": 3.097, "c": 8.985}, "sites": [["Cr", "2g", 0, 0, 0.1686], ["Mn", "1c", 0.5, 0.5, 0], ["Mn", "2h", 0.5, 0.5, 0.3296], ["Ga", "1b", 0, 0, 0.5]], "relaxed_in": "r²SCAN", "before_relaxation": {"source": "a calculated one from the Alexandria database", "space_group": "P4/mmm", "cell": {"a": 2.844, "c": 8.566}, "sites": [["Cr", "2g", 0, 0, 0.1681], ["Mn", "1c", 0.5, 0.5, 0], ["Mn", "2h", 0.5, 0.5, 0.3152], ["Ga", "1b", 0, 0, 0.5]]}}, "notes_on_the_results": {"notes": ["In a separate calculation of its elastic constants at 0 K, a strain lowered the structure's energy, so it came out mechanically unstable. These values are for it undistorted.", "The formation energy is relative to antiferromagnetic bcc Cr, antiferromagnetic δ-Mn (lower in r²SCAN than its usual form) and α-Ga.", "The relaxed crystal is itself among the listed phases, one from Alexandria."]}, "run_times": {"relaxation_and_ground_state": ["The learned potential PET-OMat, first guess at the structure, which DFT may not use (6 atoms): 14 s on 4 vCPUs (Intel Xeon).", "r²SCAN single point, 4 runs (6 atoms, spin-polarised): from 21 s (128 k-points) to 2.8 min (588 k-points, light settings) on 4 vCPUs (Intel Xeon), summing to 6.2 min.", "r²SCAN relaxation, 7 runs (spin-polarised): from 10 s (6 atoms, 1,014 k-points, 5 steps) to 71 s (12 atoms, 216 k-points, 14 steps) on 16 vCPUs, summing to 4.6 min.", "r²SCAN relaxation (6 atoms, 432 k-points, spin-polarised, 6 steps): 19 s on 4 vCPUs (Intel Xeon Platinum 8488C).", "r²SCAN relaxation (12 atoms, 224 k-points, spin-polarised, 4 steps): 4 s on one H100 GPU.", "r²SCAN single point, 27 runs (spin-polarised): from 7 s (6 atoms, 486 k-points, light settings) to 50 s (12 atoms, 324 k-points, light settings) on 4 vCPUs, summing to 7.2 min.", "r²SCAN single point, 12 runs (12 atoms, spin-polarised, light settings): from 5 s (243 k-points) to 19 s (294 k-points) on 16 vCPUs, summing to 2.0 min.", "r²SCAN single point with band energies (6 atoms, 1,014 k-points, bands at 234 k-points, spin-polarised): 23 s on 4 vCPUs (Intel Xeon 6975P-C).", "Together these used 2.7 vCPU-hours and 4 s of an H100."]}}